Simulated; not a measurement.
{"material": "amorphous Sb₂₉Ge₂₆Te₂₄Se₂₁", "family": "infrared chalcogenide glasses", "design": {"base": "Se", "second": "Sb", "second_percent": 29, "third": "Te", "third_percent": 24, "fourth": "Ge", "fourth_percent": 26}, "nominal_atomic_percent": {"Ge": 26.0, "Sb": 29.0, "Se": 21.0, "Te": 24.0}, "method": "One cell of this glass, which learned potentials quenched from the melt and DFT then relaxed. One cell's values scatter about the glass's. The melts were cooled under a load, which was chosen to bring six trial glasses near their measured densities. So fast a quench leaves more disorder than a real glass has, and the composition may really crystallise or unmix. VASP then calculated the cells in r²SCAN+rVV10 at one k-point, without spin. A cell counts as relaxed if no force is over 0.15 eV/Å. A learned potential proposes how the ions follow a strain or a field, and directions in which it slides are pinned. That can leave one cell's modulus a fifth too high. The moduli are Voigt's averages, an upper bound. Neighbours are counted within 0.4 Å of the sum of their covalent radii but not across four-membered rings, and their means are over the atoms. The mean bond length averages each kind of bond's median. The formation energy is from the elements' crystals and molecules, whose runs had their own cutoff and k-meshes, with no correction. The electrons' responses are plain r²SCAN's. The spectrum is of independent electrons on a finer mesh, with the empty bands raised by HSE06's shift. Tauc's line is fitted where α is 100,000 to 400,000 per cm. The index is at 1550 nm, from that spectrum alone. The index leaves out the defects' absorption, below the Tauc gap or under 0.25 eV in r²SCAN. A nearly gapless cell's index can be a fifth from the others'.", "check_against_measurements": {"summary": "Against measurements on chalcogenide films and glasses, this method's mean error, and its root-mean-square error in a change, were: density 3% low and 4% (32 cases, and 1 with no value); Young's modulus 14% low and 20% (32 cases); index 7% high and 11% (18 cases); dielectric constant κ 4% high and 24% (8 cases, and 2 with no value); Tauc gap 22% low and 29% (27 cases). Over amorphous materials of all sorts, they were 1% high and 2% for 50 bond lengths, and 1% high and 13% for 53 coordination numbers. Between like materials the Tauc gap did no better than predicting no change. There were too few cases to judge dielectric constant κ. No formation energy or thermal conductivity was compared.", "properties": {"density": {"bar": "met", "least_change_taken_as_resolved": "10%"}, "Young's modulus": {"bar": "missed, with an error in a change of 20%, against a bar of 13% and 44% for predicting no change", "least_change_taken_as_resolved": "22%"}, "refractive index": {"bar": "missed, with an error in a change of 11%, against a bar of 3.5% and 22% for predicting no change", "least_change_taken_as_resolved": "13%"}, "mean bond length": {"bar": "missed, with an error in a change of 2.7% among films, against a bar of 2% and 22% for predicting no change", "least_change_taken_as_resolved": "4%"}, "mean coordination number": {"bar": "missed, with an error in a change of 13% (15% among films), against a bar of 10% and 69% for predicting no change", "least_change_taken_as_resolved": "17%"}}, "failed": {"Tauc gap, between like materials": "an error in a change of 29%, against a bar of 9% and 24% for predicting no change"}}, "atoms_in_the_cell": {"Ge": 25, "Sb": 28, "Se": 20, "Te": 23}, "density_g_per_cm3": 5.482, "youngs_modulus_gpa": 24.955, "mean_coordination": 2.917, "mean_bond_length_angstrom": 2.694, "formation_energy_ev_per_atom": -0.009, "bulk_modulus_gpa": 20.699, "shear_modulus_gpa": 9.605, "failures": [], "structure_from_the_learned_potential": {"cubic_cell_side_angstrom": 14.327, "positions_angstrom": {"Ge": [[5.469, 8.89, 8.054], [1.414, 9.212, 9.178], [0.525, 4.099, 13.596], [11.235, 7.022, 7.176], [10.986, 5.786, 11.56], [9.56, 9.167, 10.334], [0.687, 14.213, 4.099], [8.678, 3.434, 3.024], [8.543, 4.932, 1.042], [7.339, 5.17, 8.668], [6.702, 10.471, 4.9], [0.155, 1.205, 1.242], [11.656, 12.241, 10.555], [7.06, 7.181, 7.263], [3.284, 10.721, 0.32], [10.406, 1.823, 2.171], [11.781, 12.856, 2.537], [9.146, 8.418, 6.869], [2.676, 0.99, 1.377], [0.578, 11.279, 12.875], [1.48, 7.3, 11.974], [7.789, 11.627, 12.675], [4.949, 3.082, 9.252], [5.429, 3.297, 0.667], [2.13, 0.915, 7.922]], "Sb": [[0.306, 13.226, 8.553], [4.932, 9.769, 10.559], [9.33, 3.915, 10.433], [10.198, 2.49, 6.26], [11.101, 9.186, 2.252], [13.168, 2.61, 9.409], [11.751, 7.15, 4.295], [3.911, 2.473, 4.699], [1.514, 10.142, 2.364], [4.595, 8.944, 4.21], [6.358, 6.604, 4.715], [11.338, 1.899, 11.486], [2.847, 11.5, 9.318], [11.148, 4.359, 8.225], [6.182, 13.456, 2.185], [13.839, 8.102, 7.414], [3.595, 11.803, 6.538], [6.423, 3.23, 7.007], [0.05, 8.22, 4.562], [0.98, 5.468, 4.557], [8.281, 8.417, 14.067], [10.024, 14.253, 9.881], [12.59, 4.384, 4.183], [2.579, 7.436, 1.776], [9.322, 10.767, 8.177], [3.261, 1.681, 11.922], [13.58, 9.36, 0.68], [8.742, 0.294, 0.544]], "Se": [[11.378, 0.464, 3.882], [6.439, 10.982, 7.243], [11.356, 7.598, 9.9], [5.651, 1.531, 10.893], [2.773, 7.363, 9.836], [8.279, 1.408, 7.644], [5.407, 5.249, 10.116], [6.686, 11.72, 10.482], [4.648, 0.918, 14.248], [7.424, 12.681, 4.334], [0.11, 9.354, 11.232], [2.932, 12.144, 12.755], [0.152, 1.709, 13.164], [6.509, 2.404, 2.922], [2.473, 2.872, 9.317], [8.891, 4.605, 5.089], [8.596, 8.973, 4.576], [8.397, 13.983, 12.248], [10.053, 12.301, 1.017], [3.509, 8.68, 6.608]], "Te": [[3.337, 13.785, 3.39], [10.52, 10.588, 12.319], [1.158, 2.127, 5.768], [6.479, 6.539, 0.918], [4.105, 5.17, 5.856], [12.226, 10.863, 8.402], [5.771, 10.812, 1.214], [8.026, 3.114, 13.587], [13.615, 5.109, 11.293], [14.311, 6.621, 0.994], [3.109, 4.42, 12.709], [2.829, 3.518, 2.259], [14.062, 12.844, 1.232], [12.176, 0.369, 7.679], [13.775, 13.363, 11.575], [3.685, 8.302, 13.597], [0.773, 12.135, 5.852], [10.458, 6.509, 0.014], [4.495, 0.085, 7.305], [7.631, 7.707, 11.365], [11.878, 10.973, 4.312], [12.177, 3.663, 1.472], [0.454, 5.455, 7.329]]}}, "structure_relaxed_by_dft": {"cubic_cell_side_angstrom": 14.342, "positions_angstrom": {"Ge": [[5.5, 8.888, 7.898], [1.303, 9.227, 9.213], [0.407, 4.228, 13.786], [11.301, 6.989, 6.846], [11.067, 6.03, 11.478], [9.637, 9.369, 10.394], [0.667, 14.251, 3.955], [8.485, 3.41, 3.199], [9.098, 4.912, 1.279], [7.283, 5.238, 8.592], [6.736, 10.649, 4.809], [14.268, 1.245, 1.373], [11.725, 12.424, 10.633], [7.205, 7.273, 7.168], [3.546, 10.634, 0.332], [10.119, 1.6, 2.669], [11.453, 12.649, 2.932], [9.315, 8.555, 6.8], [2.628, 0.81, 1.001], [0.824, 11.467, 12.919], [1.381, 7.329, 12.037], [7.696, 11.89, 12.541], [4.803, 3.25, 9.276], [5.698, 3.105, 0.84], [2.137, 0.903, 7.982]], "Sb": [[0.288, 13.219, 8.473], [4.899, 9.715, 10.414], [9.24, 4.235, 10.513], [10.069, 2.461, 6.522], [11.115, 9.35, 2.225], [13.19, 2.624, 9.512], [11.633, 6.584, 4.155], [3.975, 2.433, 4.564], [1.685, 10.13, 2.318], [4.763, 9.015, 3.979], [6.641, 6.79, 4.524], [11.149, 2.085, 11.416], [2.887, 11.5, 9.196], [11.23, 4.432, 8.321], [6.585, 13.594, 1.99], [13.855, 8.043, 7.199], [3.566, 11.803, 6.42], [6.256, 3.243, 7.021], [14.221, 7.952, 4.293], [0.983, 5.231, 4.508], [8.402, 8.31, 14.03], [9.94, 14.315, 9.858], [12.691, 3.969, 4.641], [2.502, 7.382, 1.689], [9.408, 10.904, 8.171], [3.379, 1.648, 12.092], [13.585, 9.777, 0.643], [9.213, 0.24, 0.53]], "Se": [[10.883, 0.115, 4.369], [6.462, 11.023, 7.164], [11.479, 7.879, 10.003], [5.671, 1.782, 10.923], [2.555, 7.302, 9.814], [8.032, 1.418, 7.812], [5.367, 5.455, 10.065], [6.584, 11.709, 10.363], [4.95, 0.854, 14.198], [7.281, 12.934, 4.437], [0.12, 9.504, 11.356], [3.232, 12.163, 12.847], [14.16, 1.922, 13.313], [6.47, 1.976, 3.061], [2.392, 2.877, 9.397], [8.83, 4.487, 5.351], [8.634, 9.128, 4.487], [8.259, 14.183, 11.891], [9.717, 11.527, 1.681], [3.589, 8.664, 6.423]], "Te": [[3.202, 13.693, 3.145], [10.451, 10.899, 12.416], [1.219, 2.005, 5.741], [6.81, 6.336, 0.901], [4.213, 5.241, 5.379], [12.268, 10.925, 8.505], [6.041, 10.627, 1.245], [8.338, 2.846, 13.956], [13.595, 5.191, 11.354], [14.12, 6.942, 0.887], [2.991, 4.374, 12.874], [2.872, 3.357, 2.095], [12.99, 13.228, 0.889], [12.439, 0.499, 7.654], [13.966, 13.515, 11.486], [3.702, 8.199, 13.543], [0.78, 12.157, 5.749], [10.894, 6.86, 13.969], [4.506, 14.275, 7.652], [7.694, 7.841, 11.27], [12.007, 10.698, 4.568], [12.167, 3.186, 1.904], [0.488, 5.416, 7.32]]}}, "run_times": ["melt and quench on a learned NEP in LAMMPS, and an anneal on PET-MAD-S 1.6, 6 runs (96 to 104 atoms): 1,191 to 1,298 s each on 4 vCPUs (AMD EPYC).", "r²SCAN+rVV10 relaxation in VASP, 6 runs (96 to 104 atoms): 728 to 2,302 s each on 16 vCPUs (AMD EPYC, Intel Xeon).", "r²SCAN response to a field in VASP, 3 runs (96 to 104 atoms): 2,495 to 3,236 s each on 16 vCPUs (AMD EPYC).", "r²SCAN+rVV10 force constants in VASP, 3 runs (96 to 104 atoms): 462 to 716 s each on 16 vCPUs (AMD EPYC, Intel Xeon).", "r²SCAN+rVV10 elastic constants in VASP, 6 runs (96 to 104 atoms): 684 to 1,491 s each on 16 vCPUs (AMD EPYC, Intel Xeon).", "HSE06 levels in VASP, 4 runs (96 to 104 atoms): 179 to 199 s each on 16 vCPUs (AMD EPYC).", "r²SCAN optical spectrum in VASP, 4 runs (96 to 104 atoms): 430 to 673 s each on 16 vCPUs (AMD EPYC, Intel Xeon).", "r²SCAN response to a field in VASP, with no result: 79 s on 16 vCPUs (AMD EPYC)."]}